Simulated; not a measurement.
{"formula": "Ba3MgTa2O9", "space_group": "P-3m1", "property": "point defect", "of": {"defect": "K on Ba's site", "site": ["Ba", "2d", "1/3", "2/3", 0.3363]}, "method": {"name": "HSE06 supercell at one k-point, with the atoms held where r²SCAN left them after a search in PBEsol, and corrected for its size", "program": "VASP 6.6.1, with our DFT code for the band gap and the permittivities, and pydefect 0.10.1 for the correction", "known_error": "Only two deep acceptors' levels were checked, which were 0.06 and 0.13 eV deeper than measured; it binds localised holes less deeply than our study in r²SCAN, by up to 2 eV in the widest gaps."}, "notes": ["Charges from +1 to −1 were calculated, in a supercell of 90 atoms whose images lie 10.0 Å apart. There, at one mean-value k-point, away from Γ, VASP relaxed nine defect structures with PBEsol, and then, with r²SCAN, the best at each charge that the defect held. A relaxation stops, often at its first step in the second functional, once it is predicted to gain under 4 meV more in the first or 8 meV in the second, and that gain is counted. One that runs out of steps may have up to 50 meV left. The size correction (after Kumagai and Oba) uses a static permittivity of 23 to 30 by axis. Of two sites it is on the one that is lowest at a charge of −1, by 0.11 eV in PBEsol. Its other charges were started only there, and on another site its levels may differ.", "This K has no valence electron left to give once the defect's charge is −1, so at +1 the further holes are on the host's atoms. Only the nearest neighbours are listed, so longer bonds may be left out.", "In such a compound of Ta, HSE06's gap may be too wide as well as too narrow, and the levels' depths err with it.", "The remaining notes are on the crystal's structure and ground state.", "In a wide-gap oxide of Ti, V, Nb, Ta, Mo or W, the gap in r²SCAN is typically 0 to 15% below the measured edge of absorption, by our tests."], "caution": "Some of these results are doubtful; see the notes after them.", "structure": {"cell": {"a": 5.781, "c": 7.103}, "sites": [["Ba", "1a", 0, 0, 0], ["Ba", "2d", "1/3", "2/3", 0.3363], ["Mg", "1b", 0, 0, 0.5], ["Ta", "2d", "1/3", "2/3", 0.823], ["O", "3e", 0.5, 0, 0], ["O", "6i", 0.1719, 0.8281, 0.6752]], "relaxed_in": "r²SCAN", "starting_structure": "a measured one from the Crystallography Open Database"}, "values": {"host_band_gap_eV": 4.86, "stable_charges": [1, -1], "further_charges_may_be_stable": true, "transition_levels": [{"charges": "+1/-1", "above_valence_band_eV": 0.4, "below_conduction_band_eV": 4.45}]}, "ground_state": {"method": "r²SCAN", "program": "our DFT code", "energy_above_hull_meV_per_atom": 0, "magnetic_order": "none"}, "notes_on_the_results": {"notes": ["VASP then ran HSE06 on three of the defect's structures and on the perfect cell, with the atoms held. Those are the states that were stable in r²SCAN or might become so, and the hybrid hasn't tested any other charge. The valence-band top is the perfect cell's highest level, moved by r²SCAN's step from its k-point to the true top, and the gap of 4.9 eV is HSE06's by our DFT code. These values leave out spin–orbit coupling, which narrows the ground state's gap by 0.09 eV.", "As the Fermi level rises through the gap, the defect's charge goes from +1 to −1. (+1/−1) lies 0.40 eV above the valence-band top and 4.45 eV below the conduction-band bottom. It takes more than one electron at once, but there the charge 0 lies 0.00 eV higher, so near that a negative U isn't shown.", "Counting from the valence-band top, the study from r²SCAN's energies, in the same gap, has (0/−1) at 0.70 eV. That study's energy at a charge of 0 isn't plain r²SCAN's, whose self-interaction tends to spread a carrier. The trapped hole's energy is taken from its orbital, as calculated in the same structure without that carrier.", "At a charge of −1, it has 12 O at 2.94 Å, 4 Ta at 3.44 to 3.49 Å and 3 Mg at 3.52 Å, where Ba had 12 O at 2.90 Å, 4 Ta at 3.46 to 3.52 Å and 3 Mg at 3.53 Å. At a charge of +1, it has 11 O at 2.60 to 3.03 Å and 3 Ta at 3.42 Å, where Ba had 12 O at 2.90 Å and 4 Ta at 3.46 to 3.52 Å (of which 1 Ta is now 3.97 Å away and 1 O is now 3.21 Å away), and 2 O atoms have moved 0.7 Å towards the defect's site, and two O have formed a bond of 1.54 Å.", "With self-interaction taken out, the study in r²SCAN traps a hole 0.70 eV from the valence-band top, at a charge of 0. Methods can differ by half an eV or more on such a carrier, even on one structure.", "No starting structure put a second hole into the first one's distortion, so a state with two may lie lower than any here, which would deepen its level or add one."]}, "run_times": {"this_property": ["Our DFT code, r²SCAN single point (15 atoms, 4×4×4 k-mesh): 9 s on 4 vCPUs (AMD EPYC).", "Our DFT code, HSE06 single point with band energies (15 atoms, 36 k-points, bands at 1 k-point): 26 s on 16 vCPUs (AMD EPYC).", "Our DFT code, r²SCAN single point with band energies (15 atoms, 100 k-points, bands at 4 k-points): 12 s on 4 vCPUs (AMD EPYC).", "Our DFT code, r²SCAN DFPT Γ-point phonons, permittivity and Born charges with their ground state (15 atoms, 4×4×4 k-mesh, further k-points of its own for the field's response): 30 s on 16 vCPUs (AMD EPYC).", "pydefect, finite-size charge corrections, 17 runs: 2 to 4 s each on 4 vCPUs (AMD EPYC), summing to 48 s.", "Its runs, timed or not, include those on the perfect crystal, and the semilocal search for the defect's structures."]}}